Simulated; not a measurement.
{"formula": "SrCu2GeSe4", "space_group": "Ama2", "property": "self-trapping of a carrier as a small polaron", "of": {"carrier": "hole"}, "method": {"name": "r²SCAN supercell at one k-point, searched from several distortions in PBEsol, with the carrier's self-interaction avoided by taking its energy from an orbital of the distorted, neutral cell and its forces from a run with a twentieth of it", "program": "VASP 6.6.1, with our DFT code for the permittivities", "known_error": "In 34 cases in oxides and halides, of which only three were free holes, it agreed with measurement on whether a carrier traps itself."}, "notes": ["A starting distortion around a single atom was calculated for Cu and Se, and for no other element.", "Only a few of the crystal's bonds and sites were distorted, so a trap elsewhere isn't ruled out.", "The remaining notes are on the crystal's structure and ground state.", "r²SCAN puts Cu's and Ag's filled d levels too high, so such a compound's gap is typically 0.6 to 1.1 eV too narrow, and can close."], "values": {"trapping_energy_eV": 0.0}, "structure": {"cell": {"a": 10.763, "b": 10.816, "c": 6.57}, "sites": [["Sr", "4a", 0, 0, 0], ["Cu", "8c", 0.1301, 0.2189, 0.4054], ["Ge", "4b", 0.25, 0.3536, 0.903], ["Se", "4b", 0.25, 0.0522, 0.2451], ["Se", "4b", 0.25, 0.3934, 0.2587], ["Se", "8c", 0.0765, 0.2471, 0.7589]], "relaxed_in": "r²SCAN", "starting_structure": "a calculated one from the Materials Project"}, "ground_state": {"method": "r²SCAN", "program": "our DFT code", "energy_above_hull_meV_per_atom": 12, "magnetic_order": "none"}, "notes_on_the_results": {"notes": ["The supercell has 48 atoms, and its images lie 10.8 Å apart. In that cell, at one mean-value k-point, away from Γ, VASP relaxed eight starting distortions with PBEsol, in which none bound the hole, and then the likeliest of them with r²SCAN. In r²SCAN, at that k-point, the undistorted cell's highest filled orbital is 69% on Cu and 30% on Se, counting only what lies within spheres about the atoms.", "No self-trapped hole was found. From the likeliest starting structure it spread too far to count as localised in both functionals, even when the forces that it exerts on the atoms were artificially increased. So the trapping energy is given as 0. A large polaron, wider than the cell, isn't ruled out."]}, "run_times": {"this_property": ["Our DFT code, r²SCAN single point (16 atoms, 32 k-points): 11 s on 4 vCPUs (Intel Xeon 6975P-C).", "Our DFT code, r²SCAN DFPT Γ-point phonons, permittivity and Born charges with their ground state (16 atoms, 75 k-points, 320-point k-mesh for the density and further k-points of its own for the field's response): 8.2 min on 16 vCPUs (AMD EPYC).", "pydefect, finite-size charge corrections: 4 s on 4 vCPUs (Intel Xeon)."]}}